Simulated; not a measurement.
{"formula": "HgPbP14", "space_group": "Pnma", "property": "point defect", "of": {"defect": "O on P's site", "site": ["P", "8d", 0.1387, 0.0484, 0.1357]}, "method": {"name": "r²SCAN supercell at one k-point, searched from several starting structures in PBEsol, corrected for its size, and set against HSE06's band edges", "program": "VASP 6.6.1, with our DFT code for the band edges and the permittivity, and pydefect 0.10.1 for the correction"}, "notes": ["O₂ is taken as no richer than at 1000 K and 1 bar, and all else is at 0 K.", "Only the nearest neighbours are listed, so longer bonds may be left out."], "caution": "The crystal's structure or ground state is in some doubt; see the notes after the results.", "structure": {"cell": {"a": 13.229, "b": 9.874, "c": 11.041}, "sites": [["Hg", "4c", 0.1851, 0.25, -0.0004], ["Pb", "4c", 0.3256, 0.25, 0.5917], ["P", "4c", 0.0279, 0.25, 0.8395], ["P", "4c", 0.0887, 0.25, 0.3936], ["P", "4c", 0.3276, 0.25, 0.8464], ["P", "4c", 0.4502, 0.25, 0.2233], ["P", "8d", 0.0249, 0.5766, 0.8472], ["P", "8d", 0.0799, 0.5784, 0.4107], ["P", "8d", 0.0598, 0.0831, 0.7128], ["P", "8d", 0.1387, 0.0484, 0.1357], ["P", "8d", 0.1788, 0.0771, 0.326]], "relaxed_in": "r²SCAN", "starting_structure": "a measured one from the Crystallography Open Database"}, "values": {"host_band_gap_eV": 2.04, "stable_charges": [1, -1], "transition_levels": [{"charges": "+1/-1", "above_valence_band_eV": 1.48, "below_conduction_band_eV": 0.56}], "formation_energy_with_fermi_level_at_valence_band_top_eV": {"+1": 0.51, "0": 2.43, "-1": 3.48}, "formation_energy_with_fermi_level_in_mid_gap_eV": 1.53, "growth_for_these_energies": {"favours_the_defect": "most", "chemical_potentials_from_elements_at_0_K_eV": {"O": -3.13, "P": 0.0}, "in_equilibrium_with": ["elemental P", "solid HgP₂ (structure by analogy)", "solid PbP₂O₆ from the Materials Project"]}, "capture_of_a_carrier": {"charge_before": -1, "captures": "hole", "zero_phonon_line_eV": 1.05, "relaxation_energy_eV": 0.74, "mean_phonon_energy_meV": null, "huang_rhys_factor": null, "classical_barrier_to_nonradiative_capture_eV": null, "emission_peak_if_radiative_eV": null, "emission_width_at_300_K_eV": null}}, "ground_state": {"method": "r²SCAN", "program": "our DFT code", "energy_above_hull_meV_per_atom": 0, "magnetic_order": "none"}, "notes_on_the_results": {"notes": ["Charges from +1 to −1 were calculated, in a supercell of 64 atoms whose images lie 9.9 Å apart. There, at one mean-value k-point, away from Γ, VASP relaxed 14 defect structures with PBEsol, and then, with r²SCAN, the best at each charge that the defect held. A relaxation stops, often at its first step in the second functional, once it is predicted to gain under 4 meV more in the first or 8 meV in the second, and that gain is counted. One that runs out of steps may have up to 50 meV left. The size correction (after Kumagai and Oba) uses a static permittivity of 11.0 to 18.9 by axis. Of three sites it is on the one that is lowest at a charge of +1, by 1.54 and 1.80 eV in PBEsol. Its other charges were started only there, and on another site its levels may differ. Of the nine sites that P has, only three were calculated.", "Aligned by the mean electrostatic potential, HSE06's valence-band top lies 0.27 eV below r²SCAN's, and its conduction-band bottom 0.19 eV above r²SCAN's, whose gap is 1.59 eV with the supercell's settings. These values leave out spin–orbit coupling, which narrows the ground state's gap by 0.03 eV. Unless it is said below, a deep level stays put while those edges move, so its depth changes by that edge's shift.", "The level (+1/−1) takes more than one electron at once (negative U), and there the charge 0 lies 0.44 eV higher.", "At a charge of +1, it has 2 P at 1.68 Å, where P had 2 P at 2.19 Å and 1 Hg at 2.57 Å (of which 1 Hg is now 3.24 Å away), and lies 0.7 Å off the site. At a charge of −1, it has 2 P at 1.66 Å and 1 Hg at 2.64 Å, where P had 2 P at 2.19 Å and 1 Hg at 2.57 Å, and lies 1.1 Å off the site, and one Hg atom has moved 1.7 Å off its site.", "At a charge of −1 the defect can capture a hole from the valence-band top, which frees 1.05 eV. The atoms then rearrange, by 33.2 amu^½ Å in mass-weighted distance, and give 0.74 eV to phonons, so the emission peaks at 0.31 eV. Of that relaxation, 0.04 eV is the correction for the cell's size, mostly for the ions' polarisation beyond it. The motion and its forces are only those within the cell. An atom moves by 1.5 Å or more, so that distance is too long if a like site lies nearer. By the forces that set off that motion, the phonons' mean energy is 10 meV, and so the Huang–Rhys factor is 77. That makes the band 0.20 eV wide at half its height in the cold, and 0.46 eV at 300 K. The two states' parabolas cross 0.03 eV up, which is the classical barrier to capture without light. Any error in HSE06's gap passes into these energies. This capture is at the level (0/−1), 1.05 eV above the valence-band top and 0.99 eV below the conduction-band bottom. That isn't among the levels above, since the state at a charge of 0 misses being stable by 0.44 eV where it comes nearest. In that state, with one unpaired electron and 35% of the atoms' spin on one Hg and one P, it has 2 P at 1.67 Å, where P had 2 P at 2.19 Å and 1 Hg at 2.57 Å (of which 1 Hg is now 3.51 Å away), and lies 0.8 Å off the site. One pair of parabolas doesn't describe so long a move, so the phonons' energy, the Huang–Rhys factor and the barrier can't be trusted. By these energies so much of what the capture frees goes to phonons that it would hardly give light, so its peak and width are only for information. In our tests in GaN, this method's emission peaks were 0.15 to 0.9 eV too low.", "The remaining notes are on the crystal's structure and ground state.", "The crystal's relaxation moved far from the starting structure.", "Its volume ends 6% larger than in the measured structure from which it began, which is beyond the usual error.", "Spin–orbit coupling narrows the gap in r²SCAN little, if at all. In our tests on such compounds of Pb, Bi or Po, that gap was typically 20 to 30% narrower than HSE06's, which may itself be too wide."], "on_the_method": {"known_error": "Twenty donors' levels were 0.15 eV from measured ones on average, but the seven deeper than 0.1 eV were 0.4 off and the worst 1.4; formation energies were 0.5 eV off for Schottky and Frenkel pairs, nearly all in halides, and a like calculation of neutral oxygen vacancies was 0.8 eV off."}}, "run_times": {"this_property": ["Our DFT code, r²SCAN single point (64 atoms, 8 k-points): 16 s on 16 vCPUs (AMD EPYC).", "Our DFT code, HSE06 single point with band energies (64 atoms, 4 k-points, bands at 2 k-points): 8.0 min on 32 vCPUs (AMD EPYC).", "Our DFT code, r²SCAN single point with band energies (64 atoms, 3×3×3 k-mesh, bands at 4 k-points): 22 s on 16 vCPUs (AMD EPYC).", "Our DFT code, r²SCAN DFPT Γ-point phonons, permittivity and Born charges with their ground state (64 atoms, 18 k-points, further k-points of its own for the field's response): 14 min on 16 vCPUs (AMD EPYC).", "pydefect, finite-size charge corrections, 14 runs: 1 to 3 s each on 4 vCPUs (AMD EPYC), summing to 31 s.", "Its runs, timed or not, include those on the perfect crystal, and any on an element, but not those behind its hull of competing phases."]}}